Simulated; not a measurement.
{"formula": "KAgHgCl4", "space_group": "P2_1/m", "property": "relaxed structure and formation energy", "method": {"name": "r²SCAN+rVV10", "program": "dft"}, "notes": ["The values with spin–orbit coupling rest on a further run, with no atom moved. All the others leave it out.", "The hull is built from a list of measured and predicted phases of these elements, in the same method. Most of those were relaxed by a learned potential and then loosely by DFT, which in a few left the potential's cell as it was.", "In our tests the cohesive energies of 22 transition metals missed by 0.4 eV per atom on average, and a compound carries its elements' errors in proportion.", "A label such as Cl1 counts that element's sites, in the structure's order.", "The formation energy is relative to bcc K, fcc Ag, solid Hg and Cl₂ molecules.", "Our list of phases has no other structure of this formula, so none was compared.", "r²SCAN+rVV10 puts Cu's and Ag's filled d levels too high, so such a compound's gap is typically 1 to 2 eV too narrow, and can close."], "structure": {"cell": {"a": 6.765, "b": 6.823, "c": 8.073, "beta": 99.45}, "sites": [["K", "2e", 0.2253, 0.25, 0.053], ["Ag", "2e", 0.3056, 0.25, 0.6408], ["Hg", "2e", 0.8008, 0.25, 0.6046], ["Cl", "2e", 0.4979, 0.25, 0.3958], ["Cl", "2e", 0.6181, 0.25, 0.8825], ["Cl", "4f", 0.0508, -0.0089, 0.7261]], "relaxed_in": "r²SCAN+rVV10", "before_relaxation": {"source": "a calculated one from the Alexandria database", "space_group": "P2_1/m", "cell": {"a": 7.024, "b": 7.324, "c": 8.405, "beta": 101.27}, "sites": [["K", "2e", 0.2297, 0.25, 0.0671], ["Ag", "2e", 0.28, 0.25, 0.648], ["Hg", "2e", 0.7833, 0.25, 0.6429], ["Cl", "2e", 0.4878, 0.25, 0.4267], ["Cl", "2e", 0.5913, 0.25, 0.8877], ["Cl", "4f", 0.0372, 0.0023, 0.7348]]}}, "values": {"formation_energy_eV_per_atom": -1.161, "energy_above_hull_meV_per_atom": 73, "cohesive_energy_eV_per_atom": 2.6, "band_gap_eV": 2.27, "gap_is_direct": false, "least_direct_gap_eV": 2.3, "density_g_per_cm3": 4.42, "volume_Å3_per_atom": 26.25, "magnetic_order": "none", "formation_energy_with_spin_orbit_eV_per_atom": -1.158, "band_gap_with_spin_orbit_eV": 2.25, "least_direct_gap_with_spin_orbit_eV": 2.27, "dimensions_of_bonding": 3, "is_polar": false, "nearest_neighbours_Å": {"Hg–Cl": 2.43, "Ag–Cl": 2.54, "K–Cl": 3.06}, "neighbours": {"K": "8 Cl at 3.06 to 3.58 Å and 1 Ag at 3.46 Å [1 more Cl at 4.11 Å]", "Ag": "4 Cl (1 at 2.54, 1 at 2.63 and 2 at 2.64 Å) [AgCl₄, with angles of 84, 97, 107 and 130°]", "Hg": "4 Cl (1 at 2.43, 2 at 2.53 and 1 at 2.73 Å) [HgCl₄, with angles of 89, 93, 97 and 135°]", "Cl1": "1 Hg at 2.43 Å, 1 Ag at 2.54 Å (Hg–Cl–Ag 87°) and 1 K at 3.06 Å", "Cl2": "1 Ag at 2.63 Å, 1 Hg at 2.73 Å (Ag–Cl–Hg 79°) and 3 K (1 at 3.19 and 2 at 3.58 Å)", "Cl3": "1 Hg at 2.53 Å, 1 Ag at 2.64 Å (Hg–Cl–Ag 82°) and 2 K at 3.23 and 3.24 Å"}, "shortest_distances_of_other_pairs_Å": {"Ag–Hg": 3.38}, "lowest_mixture_of_other_formulas": [{"formula": "KHgCl3", "space_group": "Pnma", "share_of_atoms": 0.714, "formation_energy_eV_per_atom": -1.458, "structure_is_by_analogy": true}, {"formula": "AgCl", "space_group": "Fm-3m", "share_of_atoms": 0.286, "formation_energy_eV_per_atom": -0.673, "structure_is_from": "the Materials Project"}], "energy_above_that_mixture_meV_per_atom": 73}, "notes_on_the_results": {"notes": ["DFT reaches this structure both by itself and after a learned potential has taken the relaxation's first steps. No distortion of lower symmetry was looked for, except any that an order of spins or orbitals brings, so the crystal may be unstable against one.", "Through its 4 Cl, Ag shares edges with 2 Hg. Through its 4 Cl, Hg shares edges with 2 Ag. That count leaves out K.", "No moments survive from a start with parallel spins.", "The band gap is indirect, from the zone-boundary point k = (0, 0, 0.5) to Γ. The least direct gap lies at Γ. Here k is in the reciprocal axes of the conventional cell."], "on_the_method": {"known_error": "On compounds with a large volume per atom in our tests, it missed measured formation enthalpies by 0.06 eV per atom and volumes by 1.7% on average. Its competing phases and elements may have used any of our builds. Put on one zero, their energies agreed within 0.13 meV per atom in nine of ten, but about one magnetic run in fifty ended in another state."}}, "run_times": {"relaxation_and_ground_state": ["The learned potential PET-MAD, first guess at the structure, which DFT may not use (14 atoms): 13 s on 4 vCPUs (AMD EPYC).", "r²SCAN+rVV10 single point, 3 runs (14 atoms): from 12 s (3×3×3 k-mesh) to 24 s (24 k-points, spin-polarised) on 4 vCPUs (Intel Xeon), summing to 52 s.", "r²SCAN+rVV10 single point (14 atoms, 120 k-points): 15 s on 16 vCPUs (Intel Xeon).", "r²SCAN+rVV10 relaxation, 3 runs (14 atoms): from 8 s (3×3×3 k-mesh, 2 steps) to 16 s (24 k-points, 8 steps) on 16 vCPUs (Intel Xeon), summing to 37 s.", "r²SCAN+rVV10 single point with band energies, 2 runs (14 atoms, 30 k-points): 9 s (bands at 20 k-points) and 12 s (bands at 85 k-points) on 16 vCPUs (Intel Xeon).", "r²SCAN+rVV10+SOC single point with band energies (14 atoms, 3×3×3 k-mesh, bands at 14 k-points): 17 s on 16 vCPUs (Intel Xeon).", "Together these used 28 vCPU-minutes."]}}